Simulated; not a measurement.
{"formula": "Fe5RhIr6", "space_group": "Cmmm", "property": "Mössbauer parameters", "of": {"nucleus": "193Ir"}, "method": {"name": "r²SCAN", "program": "dft", "known_error": "These runs use the DFT code's usual PAW data, as the ground state did."}, "notes": ["The hyperfine field rests on the calculated magnetic order, leaves out its orbital and dipolar parts, which can be as large, and isn't given as a value. It has hardly been tested at this nucleus, and may be several times off.", "Spin–orbit coupling is left out, which can move the gradients at and beside Ir. In our tests it moved some heavy elements' by next to nothing, and Bi's in Bi₂Se₃ by over half.", "The gradients are those of the magnetic state, whose order, uneven filling of the orbitals or slight distortion can give a site a gradient or an asymmetry that the structure's symmetry forbids.", "The remaining notes are on the crystal's structure and ground state.", "r²SCAN puts the magnetic metals Cr, Fe and Co too low in energy beside many of their compounds, so one that has been made can seem unstable, most of all where that element is among its competing phases.", "r²SCAN can give a metal moments that are too large, or that the real one lacks, and can choose the wrong order."], "structure": {"cell": {"a": 3.891, "b": 11.71, "c": 7.086}, "sites": [["Fe", "2a", 0, 0, 0], ["Fe", "4i", 0, 0.3332, 0], ["Fe", "4j", 0, 0.3373, 0.5], ["Rh", "2d", 0, 0, 0.5], ["Ir", "4l", 0, 0.5, 0.24], ["Ir", "8n", 0, 0.1675, 0.246]], "relaxed_in": "r²SCAN", "starting_structure": "a calculated one from the Alexandria database"}, "values": {"sites": {"Ir1": {"isomer_shift_mm_per_s": 0.53, "quadrupole_splitting_mm_per_s": 1.44, "Vzz_1e21_V_per_m2": 8.49, "asymmetry": 0.78, "Vzz_axis": "along c", "contact_hyperfine_field_T": null}, "Ir2": {"isomer_shift_mm_per_s": 0.5, "quadrupole_splitting_mm_per_s": 1.55, "Vzz_1e21_V_per_m2": 9.76, "asymmetry": 0.42, "Vzz_axis": "along c", "contact_hyperfine_field_T": null}}, "mean_isomer_shift_mm_per_s": 0.51}, "ground_state": {"method": "r²SCAN", "program": "dft", "energy_above_hull_meV_per_atom": 39, "magnetic_order": "antiferromagnetic"}, "notes_on_the_results": {"notes": ["The parameters are for atoms at rest. Velocities are for the γ ray of 73 keV. The splitting has the sign of eQVzz, for the ground level's tabulated quadrupole moment Q of +751 mb (Stone, IAEA, INDC(NDS)-0833, 2021). A site's number counts its element's sites in the structure's order.", "At Ir1 the calculation gives a contact hyperfine field of zero.", "At Ir2 the calculation gives a contact hyperfine field of size 9.7 T.", "By Löwdin's projections in the DFT code, Ir1's d orbitals hold 8.04 electrons, and dxy + dx²−y² − (dxz + dyz)/2 − dz² is −0.06, with z along the axis of Vzz; Ir2's d orbitals hold 8.06 electrons, and dxy + dx²−y² − (dxz + dyz)/2 − dz² is −0.10, with z along the axis of Vzz. These counts move charge from anions to cations, so they compare only between sites with like neighbours, and to about 0.03 electron. A positive imbalance makes Vzz more positive, but uneven p orbitals, which aren't counted, often outweigh it.", "The isomer shift is against Ir metal, from the density at the nucleus by a straight line that is fitted to the measured shifts of 7 sites. So few sites make the known error itself unsure, and five of them are complex ions, which we calculated in salts of our own choice."]}, "run_times": {"this_property": ["r²SCAN single point with electric field gradients (24 atoms, 576 k-points, spin-polarised): 3.4 min on 16 vCPUs (Intel Xeon).", "r²SCAN single point with electric field gradients on a coarser k-mesh as a check (24 atoms, 280 k-points, spin-polarised): 3.6 min on 16 vCPUs (Intel Xeon).", "r²SCAN single point (24 atoms, 280 k-points, spin-polarised): 2.2 min on 16 vCPUs (Intel Xeon).", "Together these used 2.4 vCPU-hours."]}}